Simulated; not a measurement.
{"formula": "HgFe(SCN)4", "space_group": "I-4", "property": "band gap", "method": {"name": "HSE06, without phonons or spin–orbit coupling, but for the values that name the coupling", "program": "dft", "known_error": "In our tests on 44 magnetic insulators of 3d metals, HSE06 missed the measured gap, mostly an edge of absorption, by 0.7 eV on average, and was usually too wide."}, "notes": ["The least direct gap is taken within one spin.", "HSE06's band edges were sought on its k-mesh, at points where the ground state's bands lie at or near their edges, and where its own levels pointed to a narrower gap. So a place that symmetry doesn't fix is usually taken from those bands, and is only rough.", "HSE06 can open a false gap in a magnetic chalcogenide, pnictide or intermetallic compound of V, Cr, Fe, Co or Ni that is really a metal, or make a real gap far too wide: in one of our tests three times the measured one.", "That is with the moments along c, and is only an estimate, since a magnet's band edges may be other states in the two methods.", "Coordinates of k are in the reciprocal axes of the conventional cell.", "The remaining notes are on the crystal's structure and ground state.", "r²SCAN can choose the wrong magnetic order, or give one to a crystal that really has none."], "caution": "The crystal's structure or ground state is in some doubt; see the notes after the results.", "structure": {"cell": {"a": 11.229, "c": 4.492}, "sites": [["Hg", "2a", 0, 0, 0], ["Fe", "2c", 0, 0.5, 0.25], ["C", "8g", 0.0747, 0.2751, 0.8852], ["N", "8g", 0.045, 0.3603, 0.015], ["S", "8g", 0.119, 0.1582, 0.6993]], "relaxed_in": "r²SCAN", "starting_structure": "a calculated one from the Materials Project"}, "values": {"band_gap_eV": 2.43, "gap_type": "indirect", "valence_top_at": "near k = (0.64, 0.02, 0.33)", "conduction_bottom_at": "zone-boundary point k = (1, 0, 0)", "least_direct_gap_eV": 2.51, "least_direct_gap_at": "near k = (0.65, 0.02, 0.17)", "band_gap_with_spin_orbit_eV": 2.43}, "ground_state": {"method": "r²SCAN", "program": "dft", "energy_above_hull_meV_per_atom": 298, "band_gap_eV": 0.47, "band_gap_with_spin_orbit_eV": 0.47, "magnetic_order": "ferromagnetic", "kind_of_order_is_decided_in_this_method": false}, "notes_on_the_results": {"notes": ["Both edges belong to the minority spin.", "Spin–orbit coupling doesn't change the gap in r²SCAN on this structure, and so is taken not to change HSE06's.", "The remaining notes are on the crystal's structure and ground state.", "The magnetic order is undecided, since the lowest states are too close to rank with confidence.", "The gap depends on the order: in r²SCAN and on the same k-points, another state, with opposed spins and no net moment, has a gap that is 0.06 eV wider.", "A distortion to a lower symmetry strains the crystal by up to 0.2% and shifts atoms by up to 0.06 Å, which is averaged out in the structure that is given."]}, "run_times": {"this_property": ["HSE06 single point with band energies (14 atoms, 36 k-points, bands at 11 k-points, spin-polarised): 74 s on 16 vCPUs (AMD EPYC)."]}}